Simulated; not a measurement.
{"formula": "KMnTeO6", "space_group": "P312", "property": "refractive index and optical absorption", "method": {"name": "r²SCAN by independent particles, moved to HSE06's gap, without excitons, local fields, phonons or spin–orbit coupling", "program": "dft", "known_error": "We have no test on magnets, and in our tests on 54 other crystals with direct gaps over 1.2 eV, it missed the refractive index measured below the gap by 3% on average."}, "notes": ["HSE06 can hold up moments and open a false gap in a compound that is really a metal, as many with one d electron or a mixed valence are.", "The onsets share the error of HSE06's gap. In our tests on 44 magnetic insulators of 3d metals, HSE06 missed the measured gap, mostly an edge of absorption, by 0.7 eV on average, and was usually too wide.", "The remaining notes are on the crystal's structure and ground state.", "r²SCAN can choose the wrong magnetic order, or give one to a crystal that really has none."], "caution": "Some of these results are doubtful; see the notes after them.", "structure": {"cell": {"a": 5.052, "c": 6.012}, "sites": [["K", "1a", 0, 0, 0], ["Mn", "1d", "1/3", "2/3", 0.5], ["Te", "1f", "2/3", "1/3", 0.5], ["O", "6l", 0.0104, 0.3939, 0.6791]], "relaxed_in": "r²SCAN", "starting_structure": "a calculated one from the Alexandria database"}, "values": {"refractive_index_at_long_wavelengths": 2.39, "electronic_permittivity": 5.7, "refractive_index_at_589_nm": 2.25, "refractive_index_at_589_nm_by_polarisation": {"across c": 2.25, "along c": 2.27}, "birefringence_at_long_wavelengths": 0.732, "birefringence_at_589_nm": 0.583, "abbe_number": null, "onset_of_direct_absorption_at_1_per_μm_eV": 1.21, "onset_above_band_gap_eV": 0.01, "onset_of_direct_absorption_at_10_per_μm_eV": 1.23, "direct_absorption_at_589_nm_per_μm": 11, "efficiency_of_an_ideal_solar_cell_0.5_μm_thick_by_direct_absorption_percent": 32.4}, "ground_state": {"method": "r²SCAN", "program": "dft", "energy_above_hull_meV_per_atom": 93, "magnetic_order": "ferromagnetic", "kind_of_order_is_decided_in_this_method": false}, "notes_on_the_results": {"notes": ["Every transition is moved up by 0.98 eV, which makes the least direct gap 1.21 eV, as in HSE06. That is also its band gap, to within 0.02 eV.", "The transition across r²SCAN's least direct gap, at M, is weak: its Kane energy 2|p|²/m is 0.14 eV, as a mean over polarisations (0.21 across c and 0.00 along c). No transition at that point up to 3.0 eV higher has a mean Kane energy of 1 eV. But absorption is strong just above that gap, so the transition across the least direct gap doesn't describe the edge.", "Some polarisation reaches 1 per μm at 1.21 eV, and at 1.61 eV all of them do, a spread of 0.40 eV. By axis, it is first reached at 1.21 eV across c and 1.34 eV along c.", "Up to 8 eV, the mean ε₂, smoothed by 0.1 eV, has peaks of 5.0 at 1.3 eV, 4.2 at 4.3 eV and 3.6 at 6.5 eV.", "Light of 589 nm lies above the direct gap, so the index there is the real part of a complex one, which we haven't tested and which can change fast with the wavelength. The mean index doesn't rise from 656 nm to 486, where it is 2.40 and 1.89, so it has no Abbe number.", "Sunlight (AM1.5G) offers 40.2 mA/cm² above the band gap of 1.20 eV, of which a film 500 nm thick on a mirror, with no reflection at its front, absorbs 39.1. With only the radiative loss of a perfect absorber with that gap, a film's efficiency would be 32.4%. That is as uncertain as the absorption near the edge.", "The shift exceeds the gap that it corrects, so the strength of the absorption near the edge is uncertain. Where that absorption is strong, the index is uncertain too, even at long wavelengths. In a magnet one shift for all transitions is crude, and those within an ion's own shell, which colour many such crystals, are missing. Its magnetic order, with its orbitals, has less symmetry than the given structure, and so adds to any difference between polarisations. Domains, or warmth, would average that part out. If p, d or f levels of Te form a band edge, spin–orbit coupling mixes them, which can brighten a weak or forbidden transition, though not one that parity forbids, and can shrink the spread between polarisations.", "The order of its spins splits polarisations that the given structure makes alike, so the spread of the onsets is unsure, and the birefringence may owe something to that order.", "The remaining notes are on the crystal's structure and ground state.", "The magnetic order is undecided, since the lowest states are too close to rank with confidence.", "A distortion to a lower symmetry strains the crystal by up to 2.1% and shifts atoms by up to 0.07 Å, which is averaged out in the structure that is given.", "Without a U, the gap in r²SCAN of a compound with moments on an open d shell can be several times too narrow."]}, "run_times": {"this_property": ["HSE06 single point with band energies (9 atoms, 48 k-points, bands at 4 k-points, spin-polarised): 22 s on 16 vCPUs (AMD EPYC).", "r²SCAN single point with independent-particle optics (9 atoms, 288 k-points, 72-point k-mesh for the optics, 73 bands, k·p interpolation between the k-points, spin-polarised): 29 s on 16 vCPUs (Intel Xeon).", "r²SCAN single point with independent-particle optics (9 atoms, 288 k-points, 1 k-point for the optics, 17 empty bands, spin-polarised): 25 s on 16 vCPUs (Intel Xeon).", "Together these used 20 vCPU-minutes."]}}